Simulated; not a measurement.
{"formula": "K5LiBi2", "space_group": "P6_3/mmc", "property": "electric field gradients and quadrupole couplings", "method": {"name": "r²SCAN+rVV10", "program": "dft", "known_error": "In our tests on 74 crystals, 83 quadrupole couplings of various elements lay typically 10% from the measured ones, and within 25% four times in five, though small ones can be far off."}, "notes": ["The gradients are for atoms at rest. Vzz is the tensor's principal value of largest size. A coupling is the size of eQVzz/h, for the isotope's tabulated quadrupole moment Q (Stone, IAEA, INDC(NDS)-0833, 2021, and for Bi arXiv:2503.19488). A site's number counts its element's sites in the structure's order. The gradients are calculated with harder PAW data than usual, which can change the gradients at elements other than Bi by about a tenth.", "Spin–orbit coupling is left out, which can move the gradients at and beside Bi. In our tests it moved some heavy elements' by next to nothing, and Bi's in Bi₂Se₃ by over half.", "The remaining notes are on the crystal's structure and ground state.", "The ground state's two gaps alone don't show whether spin–orbit coupling has inverted the bands.", "Without spin–orbit coupling, the gap in r²SCAN+rVV10 of a compound of Pb, Bi or Po can be far wider than the real one, as it is in PbTe and Bi₂Te₃.", "With spin–orbit coupling a gap in r²SCAN+rVV10 is usually too narrow, unless the bands are inverted, so it needn't be nearer the real one than the gap without."], "structure": {"cell": {"a": 6.117, "c": 20.677}, "sites": [["K", "2c", "1/3", "2/3", 0.25], ["K", "4e", 0, 0, 0.1349], ["K", "4f", "1/3", "2/3", 0.0517], ["Li", "2d", "1/3", "2/3", 0.75], ["Bi", "4f", "1/3", "2/3", 0.6218]], "relaxed_in": "r²SCAN+rVV10", "starting_structure": "a calculated one from the Alexandria database"}, "values": {"sites": {"K1": {"Vzz_1e21_V_per_m2": -0.137, "asymmetry": 0.0, "isotope": "39K", "quadrupole_coupling_size_MHz": 0.199, "highest_NQR_line_MHz": 0.1}, "K2": {"Vzz_1e21_V_per_m2": 3.58, "asymmetry": 0.0, "isotope": "39K", "quadrupole_coupling_size_MHz": 5.22, "highest_NQR_line_MHz": 2.61}, "K3": {"Vzz_1e21_V_per_m2": -0.71, "asymmetry": 0.0, "isotope": "39K", "quadrupole_coupling_size_MHz": 1.03, "highest_NQR_line_MHz": 0.517}, "Li": {"Vzz_1e21_V_per_m2": -0.29, "asymmetry": 0.0, "isotope": "7Li", "quadrupole_coupling_size_MHz": 0.277, "highest_NQR_line_MHz": 0.138}, "Bi": {"Vzz_1e21_V_per_m2": -3.54, "asymmetry": 0.0, "Vzz_axis": "along c (towards a neighbouring Li)", "isotope": "209Bi", "quadrupole_coupling_size_MHz": 36.1, "highest_NQR_line_MHz": 6.02}}}, "ground_state": {"method": "r²SCAN+rVV10", "program": "dft", "energy_above_hull_meV_per_atom": 23, "magnetic_order": "none"}, "notes_on_the_results": {"notes": ["By Löwdin's projections, Bi's p orbital along the axis of Vzz holds 1.56 electrons, and the two across it 1.59 each on average. These counts move charge from anions to cations, so they compare only between sites with like neighbours, and to about 0.03 electron. In our tests an imbalance of under 0.2 electron followed the gradient poorly."]}, "run_times": {"this_property": ["r²SCAN+rVV10 single point with electric field gradients (16 atoms, 72 k-points, 800 eV cutoff): 2.8 min on 4 vCPUs (Intel Xeon).", "r²SCAN+rVV10 single point (16 atoms, 72 k-points): 51 s on 4 vCPUs (Intel Xeon).", "Together these used 14 vCPU-minutes."]}}